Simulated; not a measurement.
{"formula": "Ni2PtSn4", "space_group": "R-3m", "property": "relaxed structure and formation energy", "method": {"name": "r²SCAN", "program": "our DFT code", "known_error": "On alloys and other crystals with few anions or none in our tests, it missed measured formation enthalpies by 0.05 eV per atom and volumes by 1.5% on average. Its competing phases and elements may have used any of our builds. Put on one zero, their energies agreed within 0.13 meV per atom in nine of ten, but about one magnetic run in fifty ended in another state."}, "notes": ["A learned potential took the relaxation's first steps, and DFT finished it. No distortion of lower symmetry was looked for, except any that an order of spins or orbitals brings, so the crystal may be unstable against one.", "The values with spin–orbit coupling rest on a further run, with no atom moved. All the others leave it out. In our tests on six compounds, our DFT code and VASP differed by 0.01 eV per atom on average in the coupling's effect on the formation energy.", "The hull is built from a list of measured and predicted phases of these elements, in the same method. Most of those were relaxed by a learned potential and then loosely by DFT, which in a few left the potential's cell as it was.", "In our tests the cohesive energies of 22 transition metals missed by 0.4 eV per atom on average, and a compound carries its elements' errors in proportion.", "The states at the Fermi level are averaged over about 0.1 eV.", "A label such as Sn1 counts that element's sites, in the structure's order.", "The formation energy is relative to ferromagnetic fcc Ni, fcc Pt and grey Sn.", "Our list of phases has no other structure of this formula, so none was compared.", "r²SCAN puts grey tin, the reference for Sn, about 0.1 eV per atom too far below white tin, the metal (against the real difference in Mehl et al., arXiv:2010.07168). So a metal's formation energy can be about 0.1 eV too high for each Sn atom, as our fit to measured intermetallics also finds, with a wide scatter. That changes its energy above the hull only where elemental Sn is a competing phase."], "structure": {"cell": {"a": 4.157, "c": 26.814}, "sites": [["Ni", "6c", 0, 0, 0.0984], ["Pt", "3a", 0, 0, 0], ["Sn", "6c", 0, 0, 0.2], ["Sn", "6c", 0, 0, 0.3836]], "relaxed_in": "r²SCAN", "before_relaxation": {"source": "a calculated one from the Alexandria database", "space_group": "R-3m", "cell": {"a": 4.203, "c": 27.13}, "sites": [["Ni", "6c", 0, 0, 0.0983], ["Pt", "3a", 0, 0, 0], ["Sn", "6c", 0, 0, 0.2002], ["Sn", "6c", 0, 0, 0.3831]]}}, "values": {"formation_energy_eV_per_atom": -0.306, "energy_above_hull_meV_per_atom": 2, "cohesive_energy_eV_per_atom": 4.31, "band_gap_eV": 0.0, "states_at_fermi_level_per_eV_per_atom": 0.31, "unenhanced_sommerfeld_coefficient_mJ_per_K2_per_mol_of_atoms": 0.73, "density_g_per_cm3": 9.77, "volume_Å3_per_atom": 19.11, "magnetic_order": "none", "formation_energy_with_spin_orbit_eV_per_atom": -0.294, "band_gap_with_spin_orbit_eV": 0.0, "states_at_fermi_level_with_spin_orbit_per_eV_per_atom": 0.31, "dimensions_of_bonding": 3, "is_polar": false, "nearest_neighbours_Å": {"Ni–Sn": 2.58, "Ni–Pt": 2.64}, "neighbours": {"Ni": "7 Sn (3 at 2.58, 1 at 2.72 and 3 at 2.73 Å) and 1 Pt at 2.64 Å", "Pt": "2 Ni at 2.64 Å and 6 Sn at 2.75 Å", "Sn1": "4 Ni (3 at 2.58 and 1 at 2.72 Å) and 6 Sn (3 at 2.99 and 3 at 3.27 Å)", "Sn2": "3 Ni at 2.73 Å, 3 Pt at 2.75 Å and 3 Sn at 3.27 Å"}, "lowest_mixture_of_other_formulas": [{"formula": "NiSn", "space_group": "P6_3/mmc", "share_of_atoms": 0.571, "formation_energy_eV_per_atom": -0.21}, {"formula": "PtSn2", "space_group": "Fm-3m", "share_of_atoms": 0.429, "formation_energy_eV_per_atom": -0.438, "structure_is_from": "the Materials Project"}], "energy_above_that_mixture_meV_per_atom": 2}, "notes_on_the_results": {"notes": ["The relaxed crystal is itself among the listed phases, one from Alexandria.", "No lower state came from starting with parallel spins."]}, "run_times": {"relaxation_and_ground_state": ["The learned potential PET-OMat, first guess at the structure, which DFT may not use (7 atoms): 10 s on 4 vCPUs (AMD EPYC).", "Our DFT code, r²SCAN single point, 5 runs (7 atoms): from 10 s (338 k-points, light settings) to 15 s (722 k-points) on 4 vCPUs (AMD EPYC), summing to 63 s.", "Our DFT code, r²SCAN relaxation (7 atoms, 338 k-points, 6 steps): 17 s on 4 vCPUs (AMD EPYC).", "Our DFT code, r²SCAN relaxation (7 atoms, 722 k-points, 5 steps): 11 s on 16 vCPUs (AMD EPYC).", "Our DFT code, r²SCAN single point with band energies (7 atoms, 392 k-points, bands at 208 k-points): 9 s on 16 vCPUs (AMD EPYC).", "Our DFT code, r²SCAN single point with density of states (7 atoms, 196 k-points, 1,568-point k-mesh for the density of states): 18 s on 4 vCPUs (AMD EPYC).", "Our DFT code, r²SCAN+SOC single point with density of states (7 atoms, 196 k-points, 1,568-point k-mesh for the density of states): 19 s on 16 vCPUs (AMD EPYC).", "Together these used 18 vCPU-minutes."]}}